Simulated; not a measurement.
{"material": "amorphous SiO₂/largely crystalline HfO₂ with an oxide layer of 75% Dy and 25% Ba", "family": "dipole layers between amorphous silica and largely crystalline hafnia", "design": {"dopant": "Dy", "codopant": "Ba", "share": 25}, "added_cations_1e14_per_cm2": {"Ba": 1.81, "Dy": 5.44}, "method": "Learned potentials made this structure. NEP89 quenched the two films, and PET-MAD relaxed them, and then, with every mass set to 25 u, melted the middle of the stack at 5000 K, held it at 3200 K for 4.5 ps, cooled it to 1400 K in 9 ps and then to 100 K, and relaxed it. r²SCAN in our DFT code at 500 eV (PAW, Γ point, dipole correction) then relaxed it for up to 12 steps, towards 0.12 eV/Å. Atoms tagged 0 stayed where the potentials put them, and those tagged 2 moved as one body. The undoped stacks' and crystalline oxides' values were calculated beforehand in our DFT code, with the same PAW files. A threshold shift is the vacuum step of a blank, which is the same stack with a layer of HfO₂, less this stack's. The learned potential is poor for open 4f shells, so it melted Y in place of Dy, and only the DFT relaxation tells the two apart. There Dy is trivalent, with its 4f electrons held in the core, so their levels are left out of the gap.", "check_against_measurements": "This method missed its check: for six elements, differences between mean shifts were 0.32 V off, where 0.25 was allowed and predicting no change gives 0.44. That supports a large change's direction, and not its size. The other quantities are unchecked. No measured shift was compared for Ba. Measured with Dy alone, in other stacks: about −0.25 V from a 1 nm cap, of which an unknown share reached the interface (Van Elshocht et al., Journal of Vacuum Science and Technology B 27, 209, 2009).", "limits": "There is no silicon channel, gate metal or fixed charge, and the layer was put at the interface by hand. The potentials have no explicit long-range electrostatics. PET-MAD's energies favour large dipoles more than r²SCAN's do, so it probably exaggerates differences between layers. The slab's free faces can set its gap. The melt's height is fixed by an assumed volume for each oxide, which the added thickness mostly repeats.", "note": "This is one small glass. Its step scatters from glass to glass by 0.6 to 1.2 V, depending on the layer, so only the mean of many is a prediction. A state's shares are as our DFT code divides it among the atoms, and another division would give other shares.", "caution": "Some of these results are doubtful; see the notes after them.", "zero_of_the_shifts": "The blank only adds HfO₂ to HfO₂, which should shift nothing, yet its vacuum step lies 0.26 ± 0.05 V from that of the stack with no layer, for an unknown cause. So the zero of these shifts is unsure by about that much, and those from the blank were mostly more negative than the measured ones.", "threshold_shift_of_all_cells_V": {"mean": -0.667, "standard_error": 0.075, "cells": 128, "mean_from_the_stack_with_no_layer": -0.402}, "r2SCAN": {"vacuum_step_hafnia_less_silica_eV": -0.514, "slab_gap_eV": 4.49, "highest_filled_state_shares": {"O": 0.93, "Si": 0.0, "Hf": 0.04, "Dy": 0.01, "Ba": 0.01}, "lowest_empty_state_shares": {"O": 0.4, "Si": 0.0, "Hf": 0.6, "Dy": 0.0, "Ba": 0.0}, "threshold_shift_V": -0.903, "largest_force_left_eV_per_angstrom": 0.071, "dopants": {"Ba": {"effective_coordination_number": 6.2, "oxygen_bond_angstrom": 2.739, "share_of_its_oxygens_on_Si": 0.5, "share_of_its_oxygens_on_Hf": 0.42}, "Dy": {"effective_coordination_number": 5.25, "oxygen_bond_angstrom": 2.256, "share_of_its_oxygens_on_Si": 0.43, "share_of_its_oxygens_on_Hf": 0.48}}, "Si_O_Si_bridges": 44, "oxygens_on_one_Si": 8, "O_O_bonds": 0}, "structure_from_the_learned_potentials": {"cell_angstrom": [10.5, 10.5, 29.0], "elements": "O O O O O O Si O O O O O Si Si O O Si O O Si O O Si Si O O O Si O Si Si O O O O O Si O O O Si O O Si Si Si O Si Si Si Si Si O O Si Si O O O O O Si O O Si O O O O O O O Hf O Hf Hf O Hf Hf Hf O Hf O O O O O O O Hf Hf O Hf Hf O O O O Hf O O O Hf O O O O Hf O O O O O Hf O O O Hf Hf Hf O Hf O O O Hf Hf O O O O O O O O O O Hf Hf O O O Hf O O O O O Dy O O O Ba O Dy Dy Dy Dy Ba Dy O O O", "tags": "1101110100001111010000111111010101100110101000101111100111111001100000012111212122221221212121112122112121121112211121111222212211221222212111221111111111111111111", "positions_angstrom": [[7.853, 4.134, 11.404], [2.961, 9.198, 12.709], [5.738, 10.232, 6.16], [1.69, 7.756, 14.421], [3.909, 6.549, 13.295], [4.854, 1.793, 10.034], [6.43, 6.566, 7.388], [1.94, 6.913, 11.844], [1.25, 0.537, 7.273], [0.655, 1.933, 5.153], [3.642, 8.702, 6.598], [6.142, 5.999, 8.91], [2.385, 3.239, 13.862], [5.014, 6.654, 9.93], [10.078, 1.257, 8.918], [4.747, 1.151, 12.532], [0.728, 7.141, 7.789], [2.268, 1.982, 9.268], [9.621, 7.134, 5.242], [8.644, 1.46, 8.127], [10.139, 5.967, 7.546], [3.02, 0.403, 5.48], [4.25, 5.181, 12.407], [0.145, 1.732, 12.638], [5.54, 7.659, 11.091], [9.678, 2.245, 11.442], [9.909, 6.778, 11.517], [2.661, 7.594, 13.15], [0.461, 9.756, 5.047], [6.389, 8.892, 11.769], [0.999, 1.764, 8.31], [4.322, 5.473, 10.807], [2.16, 6.698, 7.137], [0.942, 7.245, 9.379], [2.963, 1.889, 14.542], [4.944, 6.432, 6.674], [1.363, 0.512, 5.656], [7.943, 2.42, 9.284], [7.926, 8.363, 11.686], [7.773, 0.113, 7.901], [3.578, 1.017, 9.414], [8.379, 9.39, 5.731], [5.698, 4.7, 12.952], [7.14, 9.61, 6.788], [4.124, 10.233, 6.537], [3.674, 7.267, 7.309], [0.819, 3.044, 13.351], [10.28, 2.947, 6.137], [0.733, 7.489, 10.935], [8.779, 7.315, 12.555], [2.072, 10.018, 11.564], [8.202, 2.638, 10.88], [9.81, 0.802, 13.673], [0.056, 8.493, 7.194], [9.87, 8.713, 5.741], [5.664, 1.087, 11.268], [1.444, 0.888, 12.125], [0.778, 9.1, 11.204], [3.199, 3.971, 12.642], [9.879, 7.66, 18.166], [7.127, 1.728, 11.714], [9.252, 5.818, 6.19], [8.962, 2.128, 6.675], [6.103, 10.111, 10.74], [7.306, 4.54, 12.895], [9.746, 4.379, 5.546], [3.961, 7.389, 8.904], [6.796, 8.162, 7.451], [7.65, 5.815, 6.596], [4.055, 0.388, 8.031], [0.745, 3.134, 7.453], [3.063, 10.282, 10.339], [5.126, 6.687, 22.422], [10.215, 4.782, 18.834], [5.06, 0.303, 18.631], [8.706, 6.046, 18.353], [5.125, 2.803, 23.896], [6.767, 8.292, 19.787], [3.375, 4.099, 23.526], [1.578, 0.409, 18.243], [1.626, 2.803, 23.898], [6.877, 9.35, 23.523], [10.376, 0.32, 22.137], [6.875, 2.849, 21.941], [5.683, 1.621, 15.455], [5.128, 8.055, 23.894], [5.125, 10.495, 23.948], [3.269, 4.372, 18.215], [3.374, 2.848, 21.941], [1.678, 5.621, 18.68], [3.376, 9.349, 23.523], [8.266, 9.645, 19.856], [6.873, 4.099, 23.526], [0.103, 2.935, 19.727], [1.518, 9.408, 19.745], [5.099, 4.111, 19.951], [3.376, 0.321, 22.134], [5.4, 4.685, 16.706], [8.624, 6.685, 22.424], [10.379, 8.1, 21.937], [1.709, 1.561, 20.27], [8.704, 2.127, 20.159], [10.376, 9.347, 23.525], [1.436, 9.966, 16.412], [3.377, 5.572, 22.137], [10.091, 10.4, 18.394], [5.079, 1.607, 20.284], [1.625, 6.685, 22.421], [4.376, 8.757, 15.428], [7.363, 4.391, 18.686], [3.425, 9.631, 18.174], [8.626, 8.054, 23.895], [8.625, 10.496, 23.953], [6.817, 2.876, 19.859], [1.72, 4.12, 20.194], [3.553, 6.94, 18.306], [10.376, 2.847, 21.944], [8.248, 0.307, 17.672], [10.058, 8.724, 19.797], [3.332, 2.973, 19.811], [5.072, 9.449, 20.121], [5.127, 1.436, 22.423], [3.377, 8.098, 21.939], [1.625, 5.245, 23.949], [5.125, 5.245, 23.95], [5.142, 5.572, 18.569], [1.625, 1.435, 22.425], [8.627, 2.804, 23.898], [6.733, 6.931, 18.225], [8.496, 1.854, 16.354], [8.622, 5.245, 23.952], [6.874, 5.571, 22.136], [1.715, 6.905, 20.24], [6.879, 8.1, 21.938], [1.625, 8.053, 23.892], [6.878, 0.323, 22.136], [1.626, 10.494, 23.951], [3.309, 8.305, 19.846], [10.374, 4.099, 23.528], [3.535, 1.699, 18.097], [5.125, 6.888, 20.305], [8.53, 7.016, 20.284], [8.628, 1.436, 22.427], [10.373, 5.571, 22.138], [8.407, 9.858, 15.856], [0.775, 2.261, 18.007], [6.188, 9.392, 13.305], [2.411, 4.263, 15.108], [7.334, 3.677, 16.463], [6.661, 1.681, 18.244], [7.767, 3.531, 14.084], [8.485, 5.528, 16.43], [0.097, 5.472, 14.92], [9.392, 7.918, 13.905], [3.857, 3.126, 16.339], [2.7, 8.106, 16.494], [7.608, 1.193, 14.426], [10.376, 9.548, 14.949], [6.704, 7.755, 15.536], [4.349, 0.133, 14.332], [1.353, 6.335, 16.899], [6.543, 9.601, 17.926], [7.918, 6.042, 13.138]]}, "structure_after_r2SCAN": {"cell_angstrom": [10.5, 10.5, 29.0], "elements": "O O O O O O Si O O O O O Si Si O O Si O O Si O O Si Si O O O Si O Si Si O O O O O Si O O O Si O O Si Si Si O Si Si Si Si Si O O Si Si O O O O O Si O O Si O O O O O O O Hf O Hf Hf O Hf Hf Hf O Hf O O O O O O O Hf Hf O Hf Hf O O O O Hf O O O Hf O O O O Hf O O O O O Hf O O O Hf Hf Hf O Hf O O O Hf Hf O O O O O O O O O O Hf Hf O O O Hf O O O O O Dy O O O Ba O Dy Dy Dy Dy Ba Dy O O O", "tags": "1101110100001111010000111111010101100110101000101111100111111001100000012111212122221221212121112122112121121112211121111222212211221222212111221111111111111111111", "positions_angstrom": [[7.742, 4.092, 11.334], [2.888, 9.134, 12.634], [5.738, 10.232, 6.16], [1.561, 7.693, 14.323], [3.817, 6.466, 13.23], [4.813, 1.78, 10.026], [6.43, 6.566, 7.388], [1.855, 6.843, 11.805], [1.25, 0.537, 7.273], [0.655, 1.933, 5.153], [3.642, 8.702, 6.598], [6.142, 5.999, 8.91], [2.279, 3.185, 13.766], [4.989, 6.621, 9.922], [10.077, 1.253, 8.91], [4.718, 1.108, 12.505], [0.728, 7.141, 7.789], [2.262, 1.993, 9.261], [9.621, 7.134, 5.242], [8.644, 1.46, 8.127], [10.139, 5.967, 7.546], [3.02, 0.403, 5.48], [4.139, 5.108, 12.33], [0.048, 1.672, 12.582], [5.477, 7.613, 11.108], [9.615, 2.225, 11.38], [9.81, 6.709, 11.435], [2.586, 7.536, 13.102], [0.461, 9.756, 5.047], [6.331, 8.869, 11.727], [0.999, 1.764, 8.31], [4.264, 5.422, 10.737], [2.16, 6.698, 7.137], [0.93, 7.225, 9.367], [2.848, 1.827, 14.429], [4.944, 6.432, 6.674], [1.363, 0.512, 5.656], [7.908, 2.421, 9.239], [7.864, 8.341, 11.611], [7.773, 0.113, 7.901], [3.543, 0.999, 9.409], [8.379, 9.39, 5.731], [5.572, 4.593, 12.881], [7.14, 9.61, 6.788], [4.124, 10.233, 6.537], [3.674, 7.267, 7.309], [0.705, 2.987, 13.295], [10.28, 2.947, 6.137], [0.654, 7.434, 10.914], [8.674, 7.25, 12.468], [1.982, 9.965, 11.515], [8.139, 2.607, 10.839], [9.685, 0.736, 13.581], [0.056, 8.493, 7.194], [9.87, 8.713, 5.741], [5.621, 1.045, 11.234], [1.354, 0.834, 12.074], [0.686, 9.044, 11.18], [3.068, 3.907, 12.523], [9.641, 7.654, 17.958], [7.095, 1.655, 11.663], [9.252, 5.818, 6.19], [8.962, 2.128, 6.675], [6.022, 10.066, 10.681], [7.181, 4.482, 12.821], [9.746, 4.379, 5.546], [3.961, 7.389, 8.904], [6.796, 8.162, 7.451], [7.65, 5.815, 6.596], [4.055, 0.388, 8.031], [0.745, 3.134, 7.453], [2.977, 10.254, 10.293], [4.96, 6.61, 22.246], [10.058, 4.721, 18.689], [4.904, 0.225, 18.473], [8.559, 5.982, 18.189], [4.959, 2.726, 23.719], [6.609, 8.223, 19.622], [3.21, 4.022, 23.349], [1.43, 0.346, 18.084], [1.46, 2.726, 23.721], [6.711, 9.273, 23.347], [10.21, 0.243, 21.961], [6.71, 2.772, 21.765], [5.538, 1.517, 15.383], [4.962, 7.978, 23.717], [4.96, 10.418, 23.771], [3.136, 4.287, 18.053], [3.208, 2.771, 21.764], [1.546, 5.53, 18.523], [3.21, 9.272, 23.347], [8.1, 9.597, 19.695], [6.708, 4.022, 23.349], [-0.059, 2.869, 19.551], [1.357, 9.322, 19.555], [4.942, 4.032, 19.792], [3.21, 0.244, 21.957], [5.274, 4.607, 16.552], [8.458, 6.608, 22.247], [10.213, 8.023, 21.76], [1.545, 1.484, 20.09], [8.544, 2.057, 19.964], [10.21, 9.27, 23.348], [1.323, 9.911, 16.25], [3.211, 5.495, 21.96], [9.941, 10.357, 18.237], [4.917, 1.53, 20.114], [1.46, 6.608, 22.245], [4.21, 8.617, 15.242], [7.21, 4.336, 18.542], [3.278, 9.552, 18.013], [8.46, 7.977, 23.718], [8.46, 10.419, 23.776], [6.658, 2.806, 19.692], [1.566, 4.042, 20.03], [3.4, 6.855, 18.146], [10.211, 2.77, 21.767], [8.084, 0.24, 17.541], [9.888, 8.662, 19.619], [3.174, 2.894, 19.648], [4.915, 9.375, 19.961], [4.961, 1.359, 22.246], [3.211, 8.021, 21.762], [1.46, 5.168, 23.772], [4.96, 5.168, 23.774], [5.002, 5.49, 18.417], [1.46, 1.358, 22.248], [8.461, 2.727, 23.722], [6.577, 6.856, 18.059], [8.353, 1.767, 16.226], [8.456, 5.168, 23.775], [6.708, 5.494, 21.959], [1.552, 6.832, 20.062], [6.714, 8.023, 21.761], [1.46, 7.976, 23.716], [6.712, 0.246, 21.959], [1.461, 10.417, 23.774], [3.148, 8.229, 19.679], [10.209, 4.022, 23.351], [3.378, 1.615, 17.935], [4.974, 6.812, 20.129], [8.377, 6.955, 20.106], [8.462, 1.359, 22.25], [10.208, 5.494, 21.961], [8.239, 9.797, 15.711], [0.634, 2.211, 17.834], [6.15, 9.402, 13.253], [2.332, 4.215, 15.0], [7.21, 3.606, 16.323], [6.495, 1.616, 18.084], [7.646, 3.461, 13.989], [8.345, 5.458, 16.271], [-0.027, 5.399, 14.787], [9.293, 7.821, 13.823], [3.759, 3.043, 16.215], [2.541, 8.037, 16.369], [7.457, 1.082, 14.315], [10.215, 9.49, 14.857], [6.561, 7.663, 15.427], [4.222, 0.068, 14.27], [1.158, 6.286, 16.777], [6.383, 9.52, 17.768], [7.759, 6.004, 13.027]]}, "notes_on_the_results": {"known_limit": "Where our DFT code holds a lanthanide's 4f shell in the core, it uses pslibrary's PAW files with an added f projector. That projector was set by agreement with VASP, so a repeat in VASP isn't wholly independent. "}, "run_times": ["melt and quench of 2 cells with the learned potential PET-MAD, 64 runs (163 atoms): 2,041 to 4,757 s each on 4 vCPUs (AMD EPYC, Intel Xeon).", "r²SCAN relaxation in our DFT code, 128 runs (163 atoms): 119 to 1,450 s each on 16 vCPUs (AMD EPYC, Intel Xeon).", "HSE06 single point in our DFT code, 4 runs (163 atoms): 458 to 1,595 s each on 16 vCPUs (AMD EPYC, Intel Xeon)."]}